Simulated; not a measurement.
{"formula": "Ba2ThPoO6", "space_group": "R-3", "property": "relaxed structure and formation energy", "method": {"name": "r²SCAN", "program": "our DFT code", "known_error": "On oxides and halides in our tests, it missed measured formation enthalpies by 0.07 eV per atom and volumes by 1% on average."}, "notes": ["A learned potential took the relaxation's first steps, and DFT finished it. No distortion of lower symmetry was looked for, except any that an order of spins or orbitals brings, so the crystal may be unstable against one.", "The values with spin–orbit coupling rest on a further run, with no atom moved. All the others leave it out. In our tests on ThN and ThTe, the coupling raised the formation energy by 0.01 eV per atom in our DFT code, but by 0.06 and 0.03 in VASP.", "The hull is built from a list of measured and predicted phases of these elements, in the same method. Most of those were relaxed by a learned potential and then loosely by DFT, which in a few left the potential's cell as it was.", "In our tests the cohesive energies of Th to Cm missed by up to 1 eV per atom.", "Without spin–orbit coupling, which lowers free atoms of Tl, Pb, Bi and Po, the cohesive energy is too high.", "The density takes Po's mass number as 209.", "Through its 9 O, Ba shares faces with 1 Th and 1 Po, edges with 6 Ba, 3 Th and 3 Po, and corners with 6 Ba. Through its 6 O, Th shares faces with 2 Ba, edges with 6 Ba, and corners with 6 Po. Through its 6 O, Po shares faces with 2 Ba, edges with 6 Ba, and corners with 6 Th.", "The formation energy is relative to bcc Ba, fcc Th, simple cubic Po and O₂ molecules.", "Rough estimates, from structures that learned potentials relaxed, put some other structures of this formula higher, and DFT didn't calculate them.", "Nearly all the compounds of Po from which the hull is built are copies of like elements' compounds, so a missing competing phase is likelier than usual.", "Without spin–orbit coupling, the gap in r²SCAN of a compound of Pb, Bi or Po can be far wider than the real one, as it is in PbTe and Bi₂Te₃.", "With spin–orbit coupling a gap in r²SCAN is usually too narrow, so it needn't be nearer the real one than the gap without."], "values": {"formation_energy_eV_per_atom": -2.786, "energy_above_hull_meV_per_atom": 14, "cohesive_energy_eV_per_atom": 5.71, "band_gap_eV": 3.4, "gap_is_direct": true, "least_direct_gap_eV": 3.4, "density_g_per_cm3": 7.63, "volume_Å3_per_atom": 17.67, "magnetic_order": "none", "formation_energy_with_spin_orbit_eV_per_atom": -2.717, "band_gap_with_spin_orbit_eV": 2.36, "least_direct_gap_with_spin_orbit_eV": 2.36, "dimensions_of_bonding": 3, "is_polar": false, "nearest_neighbours_Å": {"Po–O": 2.26, "Th–O": 2.3, "Ba–O": 2.68}, "neighbours": {"Ba": "9 O (3 at 2.68, 3 at 3.12 and 3 at 3.22 Å) [3 more O at 3.65 Å]", "Th": "6 O at 2.30 Å [ThO₆ octahedron]", "Po": "6 O at 2.26 Å [PoO₆ octahedron]", "O": "1 Po at 2.26 Å, 1 Th at 2.30 Å and 3 Ba (1 at 2.68, 1 at 3.12 and 1 at 3.22 Å)"}, "shortest_distances_of_other_pairs_Å": {"Ba–Po": 3.78, "Ba–Th": 3.85}, "lowest_mixture_of_other_formulas": [{"formula": "Ba3Po2O7", "space_group": "Cmcm", "share_of_atoms": 0.6, "formation_energy_eV_per_atom": -2.104, "structure_is_by_analogy": true}, {"formula": "ThO2", "space_group": "Fm-3m", "share_of_atoms": 0.225, "formation_energy_eV_per_atom": -4.194, "structure_is_from": "the Materials Project"}, {"formula": "Ba2ThO4", "space_group": "Pbam", "share_of_atoms": 0.175, "formation_energy_eV_per_atom": -3.398, "structure_is_from": "Alexandria"}], "energy_above_that_mixture_meV_per_atom": 14}, "structure": {"cell": {"a": 6.332, "c": 15.267}, "sites": [["Ba", "6c", 0, 0, 0.2522], ["Th", "3a", 0, 0, 0], ["Po", "3b", 0, 0, 0.5], ["O", "18f", 0.0055, 0.4267, 0.2501]], "relaxed_in": "r²SCAN", "before_relaxation": {"source": "a guess, made by putting other elements into another crystal's structure, with its cell estimated from like compounds, by learned potentials and a fit to DFT's volumes", "space_group": "R-3", "cell": {"a": 6.353, "c": 15.38}, "sites": [["Ba", "6c", 0, 0, 0.2501], ["Th", "3a", 0, 0, 0], ["Po", "3b", 0, 0, 0.5], ["O", "18f", 0.0024, 0.4234, 0.2495]]}}, "notes_on_the_results": {"notes": ["The relaxed crystal is itself among the listed phases, one built by analogy with a form of Ba₂PbCeO₆.", "Polonium and thorium have no stable isotopes, so this crystal is radioactive.", "No moments survive from a start with parallel spins.", "The band gap is direct, at the zone-boundary point k = (0.5, 0, 0.5). Here k is in the reciprocal axes of the conventional cell."]}, "run_times": {"relaxation_and_ground_state": ["The learned potential PET-MAD, first guess at the structure, which DFT may not use (10 atoms): 11 s on 4 vCPUs (AMD EPYC).", "Our DFT code, r²SCAN single point, 3 runs (10 atoms): from 6 s (50 k-points) to 29 s (4×4×4 k-mesh, spin-polarised) on 4 vCPUs (Intel Xeon), summing to 52 s.", "Our DFT code, r²SCAN relaxation (10 atoms, 4×4×4 k-mesh, 8 steps): 47 s on 4 vCPUs (Intel Xeon).", "Our DFT code, r²SCAN single point with band energies, 2 runs (10 atoms, 4×4×4 k-mesh): 13 s (bands at 24 k-points) and 20 s (bands at 80 k-points) on 4 vCPUs (Intel Xeon).", "Our DFT code, r²SCAN+SOC single point with band energies, 2 runs (10 atoms, 50 k-points): 17 s (bands at 9 k-points) and 84 s (with a search for the band edges over many further k-points) on 16 vCPUs (Intel Xeon).", "Together these used 36 vCPU-minutes."]}}